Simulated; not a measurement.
{"material": "amorphous Zn₇₄Sn₁₉Ge₇ oxide", "family": "amorphous oxide semiconductors", "design": {"base": "Zn", "second": "Ge", "second_percent": 7, "third": "Sn", "third_percent": 19, "fourth": null, "fourth_percent": 0}, "nominal_atomic_percent": {"Ge": 3.1, "O": 55.75, "Sn": 8.41, "Zn": 32.74}, "method": "One cell of this glass, which learned potentials quenched from the melt and DFT then relaxed. One cell's values scatter about the glass's. Springs kept the hot anions from pairing. So fast a quench leaves more disorder than a real glass has, and the composition may really crystallise or unmix. VASP then calculated the cells in r²SCAN+rVV10 at one k-point, without spin. A cell counts as relaxed if no force is over 0.15 eV/Å. A learned potential proposes how the ions follow a strain or a field, and directions in which it slides are pinned. That can leave one cell's modulus a fifth too high. The moduli are Voigt's averages, an upper bound. Neighbours are counted within 1.32 times the cation's usual distance to its three nearest anions, and their means are over the cations. The mean bond length averages each kind of bond's median. The formation energy is from the elements' crystals and molecules, whose runs had their own cutoff and k-meshes, with no correction. The electrons' responses are plain r²SCAN's. ε∞ is from our DFT code, by perturbation theory on a 3×3×3 mesh, with the cells as VASP had relaxed them. The ions' part of κ is VASP's, with Born charges from a finite field at one k-point. The spectrum is VASP's, of independent electrons on a 3×3×3 mesh, with the empty bands raised by HSE06's shift. Tauc's line is fitted where α is 30,000 to 200,000 per cm, and no gap is given where it ends well below the cells' lowest transitions. The index is at 633 nm, from our DFT code's ε∞, with that spectrum's dispersion.", "check_against_measurements": {"summary": "Against measurements on dense films and bulk glasses of oxides and oxynitrides, this method's mean error, and its root-mean-square error in a change, were: density 1% low and 5% (45 cases); Young's modulus 18% low and 21% (29 cases); index 1% high and 3% (34 cases); dielectric constant κ 3% low and 37% (76 cases); Tauc gap 13% low and 23% (31 cases, and 1 with no value). Over amorphous materials of all sorts, they were 1% high and 2% for 50 bond lengths, and 1% high and 13% for 53 coordination numbers. No formation energy or thermal conductivity was compared. Those cases had ε∞ from VASP's finite field at one k-point, so the index and κ with our DFT code's ε∞ haven't been compared with measurements.", "properties": {"density": {"bar": "met", "least_change_taken_as_resolved": "12%"}, "Young's modulus": {"bar": "missed, with an error in a change of 21% (23% among films), against a bar of 11% and 64% for predicting no change", "least_change_taken_as_resolved": "26%"}, "refractive index": {"bar": "missed, with an error in a change of 4.1% among films, against a bar of 3.5% and 19% for predicting no change", "least_change_taken_as_resolved": "7%"}, "dielectric constant κ": {"bar": "missed, with an error in a change of 37% (45% among films), against a bar of 15% and 90% for predicting no change", "least_change_taken_as_resolved": "57%"}, "mean bond length": {"bar": "missed, with an error in a change of 2.7% among films, against a bar of 2% and 22% for predicting no change", "least_change_taken_as_resolved": "4%"}, "mean coordination number": {"bar": "missed, with an error in a change of 13% (15% among films), against a bar of 10% and 69% for predicting no change", "least_change_taken_as_resolved": "17%"}}}, "atoms_in_the_cell": {"Ge": 3, "O": 54, "Sn": 8, "Zn": 32}, "density_g_per_cm3": 5.717, "youngs_modulus_gpa": 106.505, "mean_coordination": 4.628, "mean_bond_length_angstrom": 2.001, "formation_energy_ev_per_atom": -1.636, "static_dielectric_constant": 12.866, "refractive_index": 2.069, "bulk_modulus_gpa": 103.971, "shear_modulus_gpa": 40.061, "electronic_dielectric_constant": 4.069, "hse06_gap_between_levels_at_gamma_ev": 2.58, "failures": [], "structure_from_the_learned_potential": {"cubic_cell_side_angstrom": 10.643, "positions_angstrom": {"Ge": [[3.37, 6.686, 2.525], [7.953, 3.017, 2.533], [3.132, 3.96, 6.664]], "O": [[9.661, 4.666, 9.269], [3.026, 1.899, 0.088], [4.224, 0.117, 3.691], [4.771, 6.359, 8.98], [0.214, 9.961, 7.675], [9.709, 8.15, 10.379], [7.836, 0.266, 8.962], [1.5, 9.816, 0.389], [5.134, 0.309, 6.291], [0.579, 1.833, 9.194], [1.009, 7.241, 8.474], [1.014, 3.407, 0.845], [7.025, 2.566, 6.092], [2.377, 5.512, 1.751], [7.15, 5.637, 9.733], [5.175, 0.503, 8.842], [4.726, 10.436, 0.995], [8.533, 7.647, 7.763], [2.424, 4.705, 9.514], [7.071, 2.993, 8.727], [9.027, 4.347, 1.985], [4.749, 5.853, 3.318], [1.584, 1.042, 5.239], [7.165, 6.909, 1.728], [9.064, 4.777, 6.3], [7.473, 10.197, 1.194], [4.988, 4.403, 0.176], [3.652, 3.056, 2.428], [5.634, 8.47, 7.22], [1.513, 3.363, 6.996], [6.441, 8.294, 10.033], [3.133, 5.698, 6.681], [7.459, 2.65, 0.881], [6.796, 3.801, 3.601], [10.482, 6.725, 2.213], [7.044, 9.208, 3.687], [2.893, 8.843, 6.251], [8.603, 1.637, 3.436], [10.576, 7.553, 5.538], [10.409, 9.428, 3.051], [4.309, 3.28, 7.862], [5.022, 7.978, 4.804], [1.738, 1.143, 2.448], [9.82, 2.168, 6.629], [6.238, 5.569, 6.991], [3.184, 8.757, 9.134], [4.289, 7.618, 1.351], [2.4, 7.839, 3.406], [7.844, 10.551, 6.362], [0.764, 4.093, 3.984], [2.786, 0.76, 7.627], [3.692, 3.199, 5.149], [7.771, 6.334, 4.469], [9.846, 0.844, 0.984]], "Sn": [[0.872, 1.236, 7.233], [6.66, 7.198, 8.383], [1.035, 1.304, 0.519], [4.04, 9.757, 7.64], [3.068, 3.934, 0.63], [6.64, 1.242, 7.554], [5.637, 4.468, 8.855], [6.315, 7.291, 3.496]], "Zn": [[4.889, 3.886, 3.597], [3.707, 1.111, 1.993], [8.907, 10.544, 2.493], [8.763, 3.58, 7.8], [0.461, 7.599, 3.796], [4.642, 6.794, 6.282], [5.596, 6.475, 0.352], [3.457, 9.137, 4.415], [0.888, 0.061, 3.801], [9.005, 6.702, 6.054], [0.005, 3.878, 5.664], [1.062, 9.061, 9.282], [3.659, 1.784, 8.988], [8.742, 6.127, 2.728], [8.298, 4.273, 10.64], [3.687, 1.185, 5.29], [6.366, 9.547, 5.519], [0.447, 4.775, 2.19], [8.917, 9.675, 7.804], [9.896, 6.644, 9.113], [6.134, 10.209, 10.255], [8.006, 8.366, 0.56], [8.482, 1.491, 5.341], [0.742, 3.815, 9.386], [1.153, 8.219, 6.758], [8.298, 1.118, 10.601], [0.141, 8.579, 1.279], [5.867, 10.153, 2.51], [7.228, 4.471, 5.525], [3.432, 9.157, 0.374], [2.006, 2.755, 3.623], [2.794, 6.466, 8.723]]}}, "structure_relaxed_by_dft": {"cubic_cell_side_angstrom": 10.62, "positions_angstrom": {"Ge": [[3.369, 6.676, 2.539], [7.94, 2.992, 2.526], [3.122, 3.965, 6.658]], "O": [[9.648, 4.645, 9.254], [3.012, 1.887, 0.086], [4.224, 0.149, 3.68], [4.758, 6.34, 8.978], [0.223, 9.922, 7.657], [9.716, 8.152, 10.339], [7.831, 0.261, 8.93], [1.505, 9.79, 0.412], [5.126, 0.305, 6.276], [0.558, 1.822, 9.177], [1.0, 7.207, 8.465], [1.01, 3.407, 0.831], [6.996, 2.552, 6.07], [2.386, 5.533, 1.7], [7.149, 5.624, 9.7], [5.164, 0.503, 8.827], [4.7, 10.417, 1.001], [8.504, 7.63, 7.755], [2.464, 4.667, 9.466], [7.056, 2.98, 8.707], [9.015, 4.323, 1.981], [4.74, 5.838, 3.343], [1.588, 1.061, 5.224], [7.172, 6.889, 1.709], [9.035, 4.769, 6.293], [7.443, 10.177, 1.177], [4.993, 4.381, 0.183], [3.635, 3.058, 2.424], [5.612, 8.46, 7.198], [1.501, 3.367, 6.999], [6.429, 8.276, 10.008], [3.123, 5.705, 6.662], [7.428, 2.625, 0.875], [6.782, 3.772, 3.604], [10.469, 6.712, 2.191], [7.065, 9.206, 3.659], [2.902, 8.801, 6.234], [8.604, 1.616, 3.428], [10.545, 7.5, 5.55], [10.371, 9.387, 3.088], [4.325, 3.265, 7.823], [5.024, 8.0, 4.767], [1.71, 1.154, 2.451], [9.795, 2.166, 6.62], [6.207, 5.563, 6.966], [3.17, 8.724, 9.118], [4.325, 7.626, 1.397], [2.383, 7.83, 3.41], [7.838, 10.523, 6.334], [0.785, 4.135, 3.98], [2.78, 0.765, 7.618], [3.668, 3.205, 5.13], [7.742, 6.323, 4.448], [9.821, 0.806, 0.986]], "Sn": [[0.865, 1.226, 7.222], [6.626, 7.182, 8.356], [1.02, 1.305, 0.516], [4.025, 9.739, 7.632], [3.069, 3.921, 0.626], [6.631, 1.235, 7.537], [5.632, 4.453, 8.839], [6.307, 7.293, 3.458]], "Zn": [[4.881, 3.871, 3.593], [3.676, 1.113, 1.978], [8.858, 10.474, 2.507], [8.76, 3.559, 7.793], [0.446, 7.554, 3.809], [4.602, 6.82, 6.237], [5.594, 6.461, 0.358], [3.443, 9.15, 4.394], [0.863, 0.074, 3.796], [8.937, 6.699, 6.042], [0.006, 3.904, 5.652], [1.02, 9.021, 9.291], [3.665, 1.792, 8.974], [8.735, 6.1, 2.725], [8.28, 4.261, 0.004], [3.7, 1.206, 5.291], [6.361, 9.528, 5.491], [0.458, 4.771, 2.166], [8.902, 9.638, 7.778], [9.854, 6.616, 9.077], [6.105, 10.184, 10.238], [8.006, 8.355, 0.535], [8.471, 1.489, 5.323], [0.759, 3.814, 9.336], [1.153, 8.193, 6.748], [8.281, 1.103, 10.572], [0.157, 8.56, 1.3], [5.855, 10.162, 2.508], [7.205, 4.458, 5.523], [3.423, 9.12, 0.383], [1.998, 2.752, 3.647], [2.79, 6.464, 8.719]]}}, "run_times": ["r²SCAN response to a field in our DFT code, 4 runs (97 to 102 atoms): 28 to 31 s each on one H100."]}